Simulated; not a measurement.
{"film": "amorphous InGaZnO₄ (cooled at 3 K/ps)", "defect": "an oxygen vacancy", "series": "Oxygen vacancies in amorphous InGaZnO₄ (cooled at 3 K/ps), from site to site", "method": "Plane-wave PAW DFT in our DFT code, at the one k-point (¼, ¼, ¼) and at the film's own fixed lattice. r²SCAN found the structures, with the middle of a smooth cutoff at 330 eV in the searches and then at 540 eV. HSE06, DD-PBE0 and HISS are single points at those structures, at 510 eV. DD-PBE0 has 1/ε∞ = 0.275 of exact exchange, by the film's calculated ε∞, and HISS is a double range-separated hybrid. An even number of electrons was relaxed without spin, and then tested for a lower magnetic state in r²SCAN, but in the hybrids only at saddles with a narrow gap. \"HSE06, relaxed\" is no single point, but has each structure converged again in HSE06. At each charge DFT relaxed starting structures about the site, and for a full shell that stayed there a learned potential proposed more. The lowest form at the site was taken, which needn't be the lowest in the cell. Where hops were searched, it then settled, step by step, into any lower minimum that it reaches with its electrons kept, either over less than 0.2 eV or, if that minimum is no hop away, by a way no higher than its lowest hop. Values are for the settled form unless they say otherwise. A vacancy lies at that O site of the perfect film which is left over when all O are matched to those by the least movement, so it can move while trapped electrons stay on some of the same metals. An ionised one often settles at another site, and its main level then includes that move. Annealing, which wasn't done, would let an ionised one find lower sites and the glass close up further about it, and so raise its levels. A formation energy has the Fermi level at the conduction edge, counts O from ½O₂ and H from ½H₂ at rest, and has Kumagai and Oba's correction for a charge's images. A level (q/q′) is the Fermi level at which those charges tie. Levels are counted from the same method's conduction edge in the perfect cell, with its atoms at rest, so a negative one is in the gap and a positive one in the band. That edge is at Γ, from a 2×2×2 mesh. Electrons that spread over more than a quarter of the atoms are the band's, and give no value. Atoms' shares and charges, lengths and harmonic wavenumbers are r²SCAN's. A free energy adds the ideal gas and three modes for each atom that comes or goes, and no other change in the film's vibrations or edges. To see whether the glass itself had relaxed, each full shell's form was undone, with any missing O put back in the best of up to 25 holes. A form one hop away wasn't, and may include such a gain. It's the end of one of the lowest few hops, and others may end lower. In, Ga and Zn count as bonded to O within 2.65, 2.35 and 2.5 Å, and to H within 2.45, 2.2 and 2.25. A bond to O is broken or made if it passes that by 0.15 Å on both sides. Coordinates are in Å from the O, the vacant site, the H or the middle of two H.", "film's_making": "The film is modelled by 8 cubic, periodic and stoichiometric cells of 168 atoms, with no surface and no hydrogen of their own. A learned potential cooled each from a melt, at 3 K/ps from 1,900 to 700 K, at no pressure. r²SCAN relaxed the cells to zero pressure, though a cube keeps a shear stress of about 1 GPa, and aged them: it put a vacancy (neutral, and +2) or a proton at each O, or a hydride beside each metal atom, relaxed, undid that and relaxed again, and kept any form that was over 0.04 eV lower with no O–O or metal–metal bond. A wider search can still find lower ones. A sputtered or ALD film isn't made so, and its structure may differ.", "known_errors": "At 34 sites r²SCAN's search was repeated with twice the effort and another seed. Of their 60 forms, 49 kept their energy within 0.05 eV. Seven came out lower, by up to 0.4 eV (about 30% of r²SCAN's gap), and four higher, by up to 0.75. Forms in five compositions were relaxed again in cells eight times as large, in r²SCAN at the lower cutoff and with no new search. Some bare vacancies then gave their electrons to the band, and fell by 0.4 to 1.5 eV (30% of r²SCAN's gap or more), so the small cell can hold forms that a film wouldn't. They were all three neutral ones whose filled level lay within 0.3 eV of the conduction edge, three of 13 from there to 0.7, and seven of nine at +1 within 0.6, but none of 13 deeper forms. With electrons kept at the defect, 39 levels moved by 0.05 eV (root mean square; 4% of that gap), and 81 formation energies by 0.06, but 20 others, in which more than five atoms move over 0.5 Å, by 0.18 (15%). At the same structures, 16 r²SCAN levels differed in VASP by 0.04 eV, and 40 formation energies by 0.07 (root mean squares; 3 and 5% of the gap). From each method's conduction edge, 29 levels lay on average 0.57 eV higher in r²SCAN than in the RPA with G₀W₀'s edge, and 0.40 higher in HSE06 (19 and 14% of G₀W₀'s gap). DD-PBE0's and HISS's differed from the RPA's by 2 and 5% of it (root mean squares), though their gaps are 17% wider. Where the ionised vacancy barely stays at its site, how far it settles depends on the search. ", "lab_check": "We found no measured thermodynamic level or formation energy of this defect in an amorphous film, so those and their trends with composition are unchecked. In crystalline ZnO, each method makes the vacancy deep, with no stable +1 charge, as is observed. Its filled level's depth there was 32% (1.0 eV) less than its absorption peak's energy in HSE06, which misses our bar of 0.8 eV, and 9 to 11% less in DD-PBE0 and HISS. With no bar set, 53 neutral vacancies' filled levels in amorphous InGaZnO₄ were compared with the mean optical depths of states in two sorts of transistor, which were put down to vacancies only by comparison with DFT. On average HSE06's were 17 and 31% too shallow, DD-PBE0's 36 and 13% too deep, and HISS's within 15%. HSE06's gap of amorphous InGaZnO₄ is 21% under measured ones, and DD-PBE0's and HISS's are 8 to 9% over.", "cell": {"atoms": "In24 Ga24 Zn24 O96", "side_Å": 12.76, "film's_density_g/cm³": 5.88}, "site": "cell 4, site 151 (Ga2Zn), an O that was chosen at random, apart from its cell's others", "that_O_in_the_perfect_film": {"its_metals_(and_how_many_O_each_has)": "Ga at 1.84 Å (4 O), Ga at 1.87 Å (4 O), Zn at 1.97 Å (4 O)", "Bader_charge_e": -1.3, "electron's_potential_energy_over_the_mean_at_O_eV": -0.46, "atoms_within_3.5_Å_xyz": "O 0.00 0.00 0.00; Ga 1.15 -0.02 -1.44; Ga -0.53 1.62 0.76; Zn 0.23 -1.10 1.62; O 0.74 1.67 2.11; O 0.53 1.34 -2.57; O 2.24 -0.92 1.74; O -2.31 -0.03 -1.91; Ga -2.35 -1.63 -1.01; O 1.32 -1.61 -2.26; O -2.36 1.75 0.98; O -1.05 -0.26 2.93; O -2.74 -1.41 0.81; O 2.97 0.50 -1.05; O 0.03 3.23 0.05; O -1.05 -2.98 -1.02"}, "cell's_gap_eV": {"r²SCAN": 1.55, "HSE06": 2.65, "DD-PBE0": 3.59, "HISS": 3.59, "HSE06, relaxed": 2.69}, "calculated_static_permittivity_in_the_correction": 12.8, "charges": [{"charge": "+2", "starting_structures": "29, of which 13 went to another place or bonding", "has_settled_at_another_O_site": {"its_metals_(and_how_many_O_each_has)": "Ga at 1.80 Å (4 O), Ga at 1.85 Å (4 O), Zn at 1.99 Å (4 O)", "Bader_charge_e": -1.3, "electron's_potential_energy_over_the_mean_at_O_eV": 0.07}, "from_the_chosen_site_Å": 2.79, "film's_change": {"furthest_move": "O by 2.41 Å", "move_over_0.5_Å": "4 O, 2 Zn and 1 In", "bonds_broken": "2 In–O, 1 Ga–O and 2 Zn–O", "bonds_made": "2 In–O, 3 Ga–O and 4 Zn–O"}, "atoms_within_3.5_Å_xyz": "O -1.22 0.80 0.45; Ga -0.81 -0.57 1.59; Ga -1.45 0.13 -1.30; O -0.55 -1.37 -1.90; O 0.73 -1.47 1.93; Zn 1.23 1.75 -1.62; O 2.51 0.66 -0.79; O -0.73 1.64 -2.06; O -1.82 -1.93 0.82; Zn -0.52 -2.73 -0.46; O 1.48 -2.57 -0.41; Zn 2.69 -1.20 -1.16; O -0.87 0.04 3.34; O -3.28 0.02 -1.21", "formation_energy_eV": {"r²SCAN": 1.63, "HSE06": 1.84, "DD-PBE0": 2.68, "HISS": 2.94, "HSE06, relaxed": 1.89}, "of_which_the_images'_correction_in_r²SCAN_eV": 0.44, "formation_energy_at_the_chosen_site,_before_it_settles_eV": {"r²SCAN": 3.49, "HSE06": 3.73, "DD-PBE0": 4.58, "HISS": 4.92, "HSE06, relaxed": 3.78}}, {"charge": "+1", "starting_structures": "7, of which 5 gave electrons to the conduction band", "trapped_electrons": {"of_the_highest_filled_level": "Ga with 3 O has 35% (and gains 0.55 e), Zn with 4 O has 8% (and gains 0.06 e)", "closest_of_those_metals": "Ga–Zn at 3.36 Å, against 3.37 in the perfect film"}, "film's_change": {"furthest_move": "Zn by 0.94 Å", "move_over_0.5_Å": "1 Zn, 1 Ga and 1 O", "bonds_broken": "1 Zn–O", "bonds_made": "1 Ga–O and 2 Zn–O"}, "trapped_electrons'_Kohn–Sham_level_eV": {"r²SCAN": -0.71, "HSE06": -1.26, "DD-PBE0": -2.12, "HISS": -1.87, "HSE06, relaxed": -1.28}, "formation_energy_eV": {"r²SCAN": 4.45, "HSE06": 4.52, "DD-PBE0": 4.96, "HISS": 5.29, "HSE06, relaxed": 4.54}, "of_which_the_images'_correction_in_r²SCAN_eV": 0.11}, {"charge": "0", "starting_structures": "34", "trapped_electrons": {"of_the_highest_filled_level": "Ga with 3 O has 25% (and gains 0.78 e), Zn with 3 O has 19% (and gains 0.36 e)", "closest_of_those_metals": "Ga–Zn at 2.53 Å, against 3.37 in the perfect film"}, "film's_change": {"furthest_move": "O by 0.96 Å", "move_over_0.5_Å": "4 O, 1 In, 2 Ga and 2 Zn", "bonds_broken": "3 In–O, 1 Ga–O and 1 Zn–O", "bonds_made": "1 In–O, 3 Ga–O and 4 Zn–O"}, "atoms_within_3.5_Å_xyz": "Zn 0.39 -0.59 1.19; Ga 1.03 -0.16 -1.22; O 0.77 1.41 1.50; Ga -0.80 2.26 1.03; O 0.58 1.30 -2.48; O -2.22 -0.08 -1.92; O -0.99 -0.19 2.76; O 2.32 -0.92 1.71; O -2.72 -1.45 0.67; O 1.41 -1.57 -2.38; O -2.52 1.74 0.87; Ga -2.46 -1.73 -1.16; O 3.04 0.40 -1.06; Zn -2.83 0.09 2.00", "trapped_electrons'_Kohn–Sham_level_eV": {"r²SCAN": -0.73, "HSE06": -1.34, "DD-PBE0": -2.18, "HISS": -1.9, "HSE06, relaxed": -1.41}, "formation_energy_eV": {"r²SCAN": 4.06, "HSE06": 3.93, "DD-PBE0": 4.0, "HISS": 4.46, "HSE06, relaxed": 3.93}}], "level_(+2/0)_from_the_conduction_edge_eV": {"r²SCAN": 1.21, "HSE06": 1.04, "DD-PBE0": 0.66, "HISS": 0.76, "HSE06, relaxed": 1.02}, "stable_charge_at_the_conduction_edge,_before_any_hop": {"r²SCAN": "+2", "HSE06": "+2", "DD-PBE0": "+2", "HISS": "+2", "HSE06, relaxed": "+2"}, "those_methods_agree_on_it": true, "levels_with_every_charge_at_the_chosen_site_eV": {"(+2/0)": {"r²SCAN": 0.28, "HSE06": 0.1, "DD-PBE0": -0.29, "HISS": -0.23, "HSE06, relaxed": 0.07}, "(+2/+1)": {"r²SCAN": 0.96, "HSE06": 0.79, "DD-PBE0": 0.38, "HISS": 0.37, "HSE06, relaxed": 0.76}, "(+1/0)": {"r²SCAN": -0.39, "HSE06": -0.58, "DD-PBE0": -0.96, "HISS": -0.83, "HSE06, relaxed": -0.61}}, "correlation_energy_U_there,_the_second_electron's_level_less_the_first's_eV": {"r²SCAN": -1.35, "HSE06": -1.37, "DD-PBE0": -1.34, "HISS": -1.2, "HSE06, relaxed": -1.37}, "repeats": [{"method": "r²SCAN in VASP 6.6.1, with its usual PAW potentials (In_d, Ga_d, Zn, O and H), at 600 eV and at the same k-point and structures. Where a filled level lies within 0.5 eV of the conduction edge, the lower of a singlet and a triplet is taken. A charged cell's PBEsol start warns of BRMIX, as it begins from neutral atoms. The gases, the alignment, the gap and the edge are VASP's own, the last two from a run at Γ alone.", "cell's_gap_eV": 1.55, "formation_energy_by_charge_eV": {"+2": 1.66, "0": 4.03}, "level_(+2/0)_from_the_conduction_edge_eV": 1.19}], "note_on_the_runs": "A run of rough relaxations has up to four, with the time of all and the steps of the longest.", "run_times": ["rough r²SCAN relaxations of a search, in our DFT code, 50 runs (167 to 168 atoms): 49 to 738 s each on 8 vCPUs (AMD EPYC, Intel Xeon).", "relaxations with a learned potential, and not DFT, 2 runs (167 atoms): 8 to 13 s each on one shared H100.", "r²SCAN relaxation and single point, in our DFT code, 7 runs (167 to 168 atoms): 203 to 284 s each on 8 vCPUs (AMD EPYC).", "single points in HSE06, DD-PBE0, HISS, with the search for lower states, in our DFT code, 4 runs (167 to 168 atoms): 41 to 46 s each on one H200.", "HSE06 relaxation and single point, in our DFT code, 4 runs (167 to 168 atoms): 19 to 28 s each on one H200.", "rough r²SCAN relaxations of a search, in our DFT code, 4 runs (167 atoms): 265 to 530 s each on 4 vCPUs (AMD EPYC).", "single points in HSE06, DD-PBE0, HISS, with the search for lower states, in our DFT code (167 atoms): 98 s on one H100.", "HSE06 relaxation and single point, in our DFT code (167 atoms): 43 s on one H100.", "the molecule O₂ in each method, in our DFT code (2 atoms): 256 s on 8 vCPUs (AMD EPYC).", "r²SCAN force constants by finite differences, in our DFT code (168 atoms): 231 s on 8 vCPUs (AMD EPYC).", "single points in r²SCAN, HSE06, DD-PBE0, HISS, with the search for lower states, in our DFT code (168 atoms): 173 s on one H200.", "single points in HSE06, with the search for lower states, in our DFT code (168 atoms): 38 s on one H200."]}